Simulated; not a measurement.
{"formula": "LaHfNi4Al2", "space_group": "P-6m2", "property": "Bader charges", "method": {"name": "r²SCAN, with Bader's analysis of the density", "program": "our DFT code", "known_error": "In our tests on over 100 crystals, our DFT code's and VASP's mean charges of an element differed by 0.01 e in the median, and by about 0.3 e at most, in perchlorates, where our DFT code's match a calculation with all the electrons."}, "notes": ["Sites are numbered by element in the order of the structure's list, and are given only where an element's atoms differ by 0.05 e or more.", "A Bader charge is not an oxidation state: in a salt it's usually smaller, and in an alloy it also counts how the atoms share the space.", "Our own script averages the atoms' charges, and gives any maximum of the density on a bond between two like atoms of a non-metal or metalloid to those atoms.", "Electrons between the atoms, as in an electride, count as an atom's unless the density has a maximum there.", "The values leave out spin–orbit coupling."], "values": {"mean_charges_e": {"La": 1.35, "Hf": 1.61, "Ni": -1.49, "Al": 1.51}, "charges_of_unlike_sites_e": {"Ni1": -1.46, "Ni2": -1.53}, "mean_basin_volumes_Å3": {"La": 22.6, "Hf": 13.7, "Ni": 18.9, "Al": 8.9}}, "structure": {"cell": {"a": 4.126, "c": 8.782}, "sites": [["La", "1a", 0, 0, 0], ["Hf", "1d", "1/3", "2/3", 0.5], ["Ni", "2g", 0, 0, 0.3464], ["Ni", "2h", "1/3", "2/3", 0.2119], ["Al", "2i", "2/3", "1/3", 0.2814]], "relaxed_in": "r²SCAN", "starting_structure": "a calculated one from the Open Quantum Materials Database"}, "ground_state": {"method": "r²SCAN", "program": "our DFT code", "energy_above_hull_meV_per_atom": 49, "magnetic_order": "none"}, "run_times": {"this_property": ["Our DFT code, r²SCAN single point with Bader charges (8 atoms, 864 k-points): 46 s on 4 vCPUs (AMD EPYC)."]}}